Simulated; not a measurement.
{"defect": "a vacancy of Si", "place": "0.8 Å into the Si₀.₅Ge₀.₅ from interface 2, relaxed Si₀.₅Ge₀.₅(001) under SiO₂", "stack": "SiO₂ on relaxed Si₀.₅Ge₀.₅(001)", "series": ["the Si vacancy in a stack of SiO₂ on relaxed Si₀.₅Ge₀.₅(001), by its depth at interface 2, relaxed Si₀.₅Ge₀.₅(001) under SiO₂"], "model": "The clean cell has 212 atoms and is 11.1 × 11.1 Å in the plane. It repeats 18 Å of Si₀.₅Ge₀.₅ and 12 Å of amorphous SiO₂, with no vacuum. In the plane the Si₀.₅Ge₀.₅ has r²SCAN's lattice constant (a = 5.550 Å). The alloy is ordered, but its atoms that bond to the film's anions are all Si, and those that bear H are Ge. Its band edges are those of a 16-atom cell, which in r²SCAN lay within 0.06 eV (about 10% of the gap) of the mean of six random 64-atom ones. The film is one small, fully bonded network of about 2.2 g/cm³, which stands in for the glass. The channel's atoms with one, two and three bonds to O number 5, 2 and 1 at interface 1, and 4, 3 and 2 at interface 2. The cell is one of 48 networks that were annealed by switching bonds under a model of springs, with four H atoms on chosen sorts of site. The learned potential PET-MAD relaxed the lowest, and r²SCAN chose among eight for a low energy, a clean gap, a small field in the channel and a usual density. The cell was aged until 47 anneals and pushes with PET-MAD proposed nothing that r²SCAN put 0.01 eV lower. r²SCAN then relaxed its atoms and its period. A real interface has many local structures, and this is only one.", "method": "Plane-wave PAW DFT in our DFT code, with waves that fade out about a cutoff of 510 eV and end at 561, the one k-point (¼, ¼, ¼) and 0.01 eV of Gaussian smearing. The meta-GGA r²SCAN and the screened hybrid HSE06 each relaxed all the atoms, at a fixed lattice. The learned potential PET-MAD, which knows no charge, relaxed 72 starts near this site and proposed 23 forms. Rough neutral single points, and then the relaxed states' orbitals, suggested which charges could be stable with the Fermi level between about -1.6 and 2.5 eV on HSE06's scale below. No charge past ±4 was tried, nor past ±2 in a cell that differs from the clean one only by an O atom or an added H. r²SCAN relaxed the likeliest forms, and some that were built by rule, with the charge +2, +1, 0, −1, −2, −3 or −4. In each charge that it held, it also relaxed any new form among the lowest two that another learned potential found from those forms and 32 or more distortions. That search had two rounds, whose starts and forms are counted together, repeats included. The second had more and other distortions, and handed up to twice as many forms to r²SCAN. In the end each charge's Gaussian was moved across the layers from the defect's centre, by its fitted dipole over that charge and by 4 Å at most. The dipole was fitted again there, and that correction is the one used unless it gave a lower energy. The forms were then ranked again. HSE06 relaxed the lowest of them and further starts, with the charge +2, +1, 0, −1 or −2. Each charge's lowest state was then solved again, in every functional, with a free spin and a search for lower electronic states. A charge counts only if it stays at the defect. Its periodic images are removed by this study's own solution of Komsa and Pasquarello's model, with a Gaussian charge and a fitted dipole between layers of calculated permittivity, lined up at the far atoms. As a check, HSE06 relaxed each state again in a cell of twice the area, without that search. A layer's band edges are calculated apart, in the same functional on a k-mesh, and lined up by the potential at its inner atoms. They are the bulk material's, and lack a thin layer's confinement, though a monolayer's are those of the lone sheet. A crystal's have r²SCAN's shift from spin–orbit coupling, which nothing else has, and a glass's lie in the tails of its bands. No energy has vibrations or temperature.", "known_errors": "Against 10 measured levels of dangling bonds at Si and SiC under SiO₂, HSE06 was 0.58 eV off on average (28% of the gap). That failed our check, as it did no better between like cases than predicting no change. On Si its +1/0 levels were on average 0.31 eV too low (28%), and its 0/−1 levels 0.13 eV too high (12%). On SiC those of a C adatom over a second-layer C, which may not be the measured centre, were 2.01 eV too high (62%). Against 46 measured levels of main-group defects in bulk crystals, placed in the middle of such stacks' channels, HSE06 gave a value for 43, and was 0.13 eV off on average (7% of the gap). That missed our marks, but beat predicting no change between like cases. Against 24 measured levels of transition metals placed likewise, HSE06 was 0.18 eV off on average (13% of the gap). That passed our check. Against 9 measured levels in insulators, which are less surely assigned, HSE06 gave a value for 7, and was 0.54 eV off on average (8% of the insulator's calculated gap), mostly too low. That missed our marks, but beat predicting no change between like cases. Against 36 measured valence offsets at insulators, HSE06 was 0.73 eV off on average (36% of their size), mostly too low. That missed our marks, but beat predicting no change between like cases. HSE06's isotropic hyperfine couplings were a median of 22% from 9 measured ones. That missed our marks, but beat predicting no change between like cases. This stack's HSE06 barrier for electrons from Si₀.₅Ge₀.₅ into amorphous SiO₂, as a mean over its interfaces, is 0.82 eV (27%) under one laboratory's measurement. A 4×4 k-mesh moved r²SCAN's formation energies of seven defects by up to 0.03 eV (about 1%) in a stack on Si that is 12 Å wide, and a Si vacancy's by 0.18 eV (about 5%) in one of 11 Å. The search for forms had one round unless the method says two, and it can miss a lower one, above all in a glass. After one round, a harder search put some charge over 0.1 eV lower in r²SCAN in 18 of 70 random defects, by 0.55 eV on average (19% of those formation energies) and up to 1.3. After two, a third round did so in 8 of 50 others, by 0.47 eV on average (23% of those formation energies) and up to 1.0. A state with fewer than two unpaired electrons had our DFT code's light search for lower electronic states, and its standard one lowered none of 180 such states. In 139 defects, VASP's r²SCAN levels on the same structures differed by 0.02 eV on average (0.8% of the first layer's HSE06 gap).", "notes": ["In HSE06's charge −1 and −2 a neighbouring Si has moved into the vacant site and left its own, which makes another defect. So a level between such a charge and another joins two different defects.", "In HSE06 these atoms have left their sites in the clean stack, by up to 2.4 Å: in charge +2 and +1, O144. The energies and levels of such a charge include that rearrangement.", "In charge +1 and 0 the atoms ended in different forms in HSE06 and r²SCAN, so part of their difference is one of structure.", "A cell of twice the area moves HSE06's energy of charge −1 by -0.16 eV, so the values aren't converged to better than that.", "At a level outside the gap of Si₀.₅Ge₀.₅, one of the two charges would in time give its carrier to those bands. It stays at the defect here, since this thin cell's gap is wider or its own atoms hold it."], "conventions": "Edges, levels and orbitals count from each functional's own valence edge of Si₀.₅Ge₀.₅, where that layer comes nearest to the defect. A formation energy has the Fermi level there, and exchanges atoms with Si. A solid element has its r²SCAN structure, a dense k-mesh, and no spin unless it's Cr, Mn, Fe, Co or Ni. Atoms keep their numbers in the clean stack. The near atoms' places count from the defect's centre, with z across the layers. Each is at its periodic image nearest that, so a bond may cross the cell's edge. An IAO charge is an atom's charge in our DFT code's intrinsic atomic orbitals. A distortion includes any shift of whole layers against each other, which so small a cell can exaggerate.", "the_site_in_the_clean_stack_in_HSE06": {"atoms": [{"atom": "Si1", "bonds_angstrom": ["O 1.631", "O 1.634", "Ge 2.315", "Si 2.330"], "bond_angles_degrees": [107.3, 107.4, 108.0, 108.8, 109.7, 115.4], "iao_charge": 1.06}], "distances_between_its_neighbours_angstrom": [2.64, 3.21, 3.22, 3.23, 3.26, 3.93]}, "band_edges_eV": {"HSE06": {"Si₀.₅Ge₀.₅": {"valence": 0.0, "conduction": 0.93}, "amorphous SiO₂": {"valence": -4.26, "conduction": 3.21}}, "HISS": {"Si₀.₅Ge₀.₅": {"valence": 0.0, "conduction": 1.18}, "amorphous SiO₂": {"valence": -4.79, "conduction": 3.76}}, "TASK": {"Si₀.₅Ge₀.₅": {"valence": 0.0, "conduction": 0.9}, "amorphous SiO₂": {"valence": -4.02, "conduction": 4.48}}, "r²SCAN": {"Si₀.₅Ge₀.₅": {"valence": 0.0, "conduction": 0.6}, "amorphous SiO₂": {"valence": -3.63, "conduction": 2.73}}, "G₀W₀ from HSE06, in the bulk crystal, on HSE06's scale, with no like correction to the defect's levels": {"known_error": "G₀W₀'s edges aren't shown to be better than the hybrids'. It has no vertex terms or vibrations, its gap of Si is 1.41 eV, or 26% over the 1.12 measured at room temperature, and a start from r²SCAN made seven crystals' gaps 6 to 15% narrower.", "Si₀.₅Ge₀.₅": {"valence": -0.55, "conduction": 0.62}}}, "lowest held charges as the Fermi level rises through the gap of Si₀.₅Ge₀.₅": {"HSE06": ["0", "−1", "−2"], "HISS": ["+1", "0", "−1", "−2"], "TASK": ["0", "−1", "−2"], "r²SCAN": ["0", "−1", "−2"]}, "charge_transition_levels": [{"charges": "+2/+1", "eV": {"HSE06": -0.34, "HISS": -0.34, "TASK": -0.54, "r²SCAN": -0.43}, "against Si₀.₅Ge₀.₅": {"under the valence edge": ["HSE06", "HISS", "TASK", "r²SCAN"]}, "in_HSE06": {"both_charges_can_be_the_lowest": true, "mass_weighted_distortion_angstrom_root_u": 3.0, "from the edges of Si₀.₅Ge₀.₅, eV": {"over_valence": -0.34, "under_conduction": 1.27}, "from the edges of amorphous SiO₂, eV": {"over_valence": 3.92, "under_conduction": 3.56}, "at the fixed atoms of charge +2": {"vertical_level_eV": -0.18, "relaxation_energy_eV": 0.16}, "eV in a cell of twice the area": -0.38}}, {"charges": "+1/0", "eV": {"HSE06": -0.22, "HISS": 0.05, "TASK": -0.32, "r²SCAN": -0.38}, "against Si₀.₅Ge₀.₅": {"under the valence edge": ["HSE06", "TASK", "r²SCAN"], "in the gap": ["HISS"]}, "in_HSE06": {"both_charges_can_be_the_lowest": true, "mass_weighted_distortion_angstrom_root_u": 17.4, "that without the shift of the whole Si₀.₅Ge₀.₅ against the rest": 15.2, "note": "The two charges differ in their bonds, so the distortion and any relaxation energy include that rebonding, which may have a barrier.", "from the edges of Si₀.₅Ge₀.₅, eV": {"over_valence": -0.22, "under_conduction": 1.14}, "from the edges of amorphous SiO₂, eV": {"over_valence": 4.04, "under_conduction": 3.43}, "at the fixed atoms of charge +1": {"vertical_level_eV": 0.4, "relaxation_energy_eV": 0.61}, "eV in a cell of twice the area": -0.18}}, {"charges": "0/−1", "eV": {"HSE06": 0.32, "HISS": 0.46, "TASK": 0.1, "r²SCAN": 0.02}, "against Si₀.₅Ge₀.₅": {"in the gap": ["HSE06", "HISS", "TASK", "r²SCAN"]}, "in_HSE06": {"both_charges_can_be_the_lowest": true, "mass_weighted_distortion_angstrom_root_u": 18.4, "note": "The two charges differ in their bonds, so the distortion and any relaxation energy include that rebonding, which may have a barrier.", "from the edges of Si₀.₅Ge₀.₅, eV": {"over_valence": 0.32, "under_conduction": 0.61}, "from the edges of amorphous SiO₂, eV": {"over_valence": 4.58, "under_conduction": 2.89}, "at the fixed atoms of charge −1": {"vertical_level_eV": 0.15, "relaxation_energy_eV": 0.16}, "eV in a cell of twice the area": 0.2}}, {"charges": "−1/−2", "eV": {"HSE06": 0.72, "HISS": 1.06, "TASK": 0.68, "r²SCAN": 0.47}, "against Si₀.₅Ge₀.₅": {"in the gap": ["HSE06", "HISS", "TASK", "r²SCAN"]}, "in_HSE06": {"both_charges_can_be_the_lowest": true, "from the edges of Si₀.₅Ge₀.₅, eV": {"over_valence": 0.72, "under_conduction": 0.21}, "from the edges of amorphous SiO₂, eV": {"over_valence": 4.98, "under_conduction": 2.49}, "at the fixed atoms of charge −1": {"vertical_level_eV": 0.82, "relaxation_energy_eV": 0.1}, "at the fixed atoms of charge −2": {"vertical_level_eV": 0.56, "relaxation_energy_eV": 0.16}, "eV in a cell of twice the area": 0.92}}], "U = E(q+1) + E(q−1) − 2E(q), in eV, by q": {"+1": {"HSE06": 0.13, "HISS": 0.38, "TASK": 0.22, "r²SCAN": 0.05}, "0": {"HSE06": 0.54, "HISS": 0.41, "TASK": 0.42, "r²SCAN": 0.4}, "−1": {"HSE06": 0.4, "HISS": 0.61, "TASK": 0.58, "r²SCAN": 0.46}}, "charge_states": [{"charge": "+2", "formation_energy_eV": {"HSE06": 3.26, "HISS": 3.45, "r²SCAN": 3.45}, "in_HSE06": {"net_spin_moment_mu_B": 0, "atoms": [{"atom": "O208", "bonds_angstrom": {"Si121": 1.68, "Si10": 1.687}, "bond_angles_degrees": [136.8], "iao_charge": -0.89, "iao_charge_in_the_clean_stack": -0.91}, {"atom": "O144", "bonds_angstrom": {"Si10": 1.638, "Si19": 1.68}, "bond_angles_degrees": [151.9], "iao_charge": -0.9, "iao_charge_in_the_clean_stack": -0.9}, {"atom": "Ge9", "bonds_angstrom": {"Si6": 2.349, "Si17": 2.386, "Ge22": 2.405}, "bond_angles_degrees": [109.2, 109.9, 120.8], "iao_charge": 0.11, "iao_charge_in_the_clean_stack": -0.24}, {"atom": "Si10", "bonds_angstrom": {"O110": 1.622, "O144": 1.638, "O208": 1.687, "Ge18": 2.479}, "bond_angles_degrees": [100.1, 102.3, 109.0, 111.1, 111.5, 122.8], "iao_charge": 1.45, "iao_charge_in_the_clean_stack": 0.51}, {"atom": "Si8", "bonds_angstrom": {"O207": 1.605, "Si14": 2.306, "Ge11": 2.356}, "bond_angles_degrees": [111.4, 120.2, 128.1], "iao_charge": 0.87, "iao_charge_in_the_clean_stack": 1.06}, {"atom": "Si19", "bonds_angstrom": {"O144": 1.68, "Ge11": 2.373, "Ge25": 2.39, "Si28": 2.435}, "bond_angles_degrees": [97.2, 103.1, 104.4, 109.6, 114.4, 128.1], "iao_charge": 0.6, "iao_charge_in_the_clean_stack": -0.01}], "distances_across_the_defect_angstrom": {"O144–Si10": 1.64, "O208–Si10": 1.69, "O208–O144": 2.75, "O208–Ge9": 2.96, "Ge9–Si10": 3.65, "O144–Ge9": 3.69}, "new_bonds_angstrom": {"Si10–O144": 1.64, "Si10–O208": 1.69, "Si19–O144": 1.68}, "broken_bonds_angstrom": {"Si8–O144": 3.48, "Si10–Si19": 3.22}, "largest_move_of_a_host_atom_angstrom": {"within 5 Å": 2.43, "beyond": 0.68}, "localised_orbitals": [{"eV": -0.15, "spin": "both", "filling": 0.0, "share_on_the_near_atoms": 0.58, "largest_shares": {"Ge9": 0.35}}, {"eV": 0.13, "spin": "both", "filling": 0.0, "share_on_the_near_atoms": 0.58, "largest_shares": {"Si8": 0.41, "O207": 0.06}}], "included_correction_for_periodic_images_eV": 0.13, "near_atoms_angstrom": {"O208": [0.79, 0.59, -0.68], "Si10": [1.68, -0.47, 0.28], "O144": [0.72, -1.55, 1.04], "Ge9": [-1.09, 1.65, 1.35], "Si121": [0.41, 0.74, -2.31], "O145": [0.49, -0.75, -2.86], "O110": [2.64, -1.2, -0.81], "O175": [-1.05, 1.45, -2.52], "Si19": [0.34, -2.55, 2.33], "Ge22": [-2.42, 0.07, 2.59], "Si8": [-2.43, -2.73, 0.13], "Ge18": [3.07, 0.29, 2.19], "Si17": [0.56, 2.97, 2.44], "O164": [1.33, 1.66, -3.26], "Si6": [-2.51, 3.02, 0.07], "O207": [-2.72, -2.8, -1.45], "Si14": [-3.86, -1.26, 1.18], "Ge25": [-0.98, -1.34, 3.92], "Ge11": [-0.87, -4.19, 1.11], "Si28": [1.86, -3.88, 3.7]}}, "change of HSE06's formation energy in a cell of twice the area, eV": -0.03, "higher_forms_without_the_electronic_search": {"HSE06": [{"eV_higher": 0.25, "net_spin_moment_mu_B": 0, "new_bonds_angstrom": {"Si10–O144": 1.66, "Si10–O208": 1.66}, "broken_bonds_angstrom": {"Si10–Si19": 4.08}}], "r²SCAN": [{"eV_higher": 0.18, "net_spin_moment_mu_B": 0, "new_bonds_angstrom": {"Si10–O144": 1.66, "Si10–O208": 1.66}, "broken_bonds_angstrom": {"Si10–Si19": 4.02}}, {"eV_higher": 0.61, "net_spin_moment_mu_B": 0, "new_bonds_angstrom": {"Si10–O144": 1.59, "Si10–O145": 1.79, "Si10–O208": 1.64}, "broken_bonds_angstrom": {"Si10–Ge18": 4.12, "Si10–Si19": 4.07}}, {"eV_higher": 0.68, "net_spin_moment_mu_B": 0, "new_bonds_angstrom": {"Si8–Si10": 2.6, "Si10–O144": 1.67, "Si10–O208": 1.68, "Si19–O144": 1.71}, "broken_bonds_angstrom": {"Si8–O144": 3.2, "Si10–Ge18": 4.28, "Si10–Si19": 3.06}}]}}, {"charge": "+1", "formation_energy_eV": {"HSE06": 2.92, "HISS": 3.12, "r²SCAN": 3.01}, "in_HSE06": {"net_spin_moment_mu_B": 1, "atoms": [{"atom": "O208", "bonds_angstrom": {"Si121": 1.656, "Si10": 1.678}, "bond_angles_degrees": [141.7], "iao_charge": -0.89, "iao_charge_in_the_clean_stack": -0.91}, {"atom": "O144", "bonds_angstrom": {"Si10": 1.641, "Si19": 1.681}, "bond_angles_degrees": [151.1], "iao_charge": -0.9, "iao_charge_in_the_clean_stack": -0.9}, {"atom": "Ge9", "bonds_angstrom": {"Si6": 2.34, "Si17": 2.407, "Ge22": 2.412}, "bond_angles_degrees": [104.6, 104.8, 113.9], "iao_charge": -0.11, "iao_charge_in_the_clean_stack": -0.24}, {"atom": "Si10", "bonds_angstrom": {"O110": 1.624, "O144": 1.641, "O208": 1.678, "Ge18": 2.479}, "bond_angles_degrees": [100.1, 100.4, 109.4, 109.5, 114.5, 122.7], "iao_charge": 1.45, "iao_charge_in_the_clean_stack": 0.51}, {"atom": "Si8", "bonds_angstrom": {"O207": 1.609, "Si14": 2.305, "Ge11": 2.355}, "bond_angles_degrees": [112.1, 119.7, 127.8], "iao_charge": 0.86, "iao_charge_in_the_clean_stack": 1.06}, {"atom": "Si19", "bonds_angstrom": {"O144": 1.681, "Ge11": 2.373, "Ge25": 2.395, "Si28": 2.437}, "bond_angles_degrees": [96.9, 102.4, 105.0, 110.9, 113.6, 127.5], "iao_charge": 0.59, "iao_charge_in_the_clean_stack": -0.01}], "distances_across_the_defect_angstrom": {"O144–Si10": 1.64, "O208–Si10": 1.68, "O208–O144": 2.79, "O208–Ge9": 2.92, "Ge9–Si10": 3.51, "O144–Ge9": 3.56}, "new_bonds_angstrom": {"Si10–O144": 1.64, "Si10–O208": 1.68, "Si19–O144": 1.68}, "broken_bonds_angstrom": {"Si8–O144": 3.44, "Si10–Si19": 3.22}, "largest_move_of_a_host_atom_angstrom": {"within 5 Å": 2.43, "beyond": 0.65}, "hirshfeld_spins": {"Ge9": 0.47}, "hyperfine_couplings_MHz": [{"atom": "Ge9", "isotope": "Ge-73", "isotropic": -133.1, "principal_values": [-184.2, -107.6, -107.4]}, {"atom": "O208", "isotope": "O-17", "isotropic": -47.6, "principal_values": [-58.7, -42.1, -41.9]}, {"atom": "Si30", "isotope": "Si-29", "isotropic": -18.5, "principal_values": [-33.2, -11.5, -11.0]}, {"atom": "Si6", "isotope": "Si-29", "isotropic": 23.5, "principal_values": [14.0, 26.9, 29.6]}], "localised_orbitals": [{"eV": 0.38, "spin": "down", "filling": 0.0, "share_on_the_near_atoms": 0.58, "largest_shares": {"Si8": 0.34, "Ge9": 0.07, "O207": 0.05}}, {"eV": 0.42, "spin": "up", "filling": 0.0, "share_on_the_near_atoms": 0.58, "largest_shares": {"Si8": 0.42, "O207": 0.06}}, {"eV": 0.59, "spin": "down", "filling": 0.0, "share_on_the_near_atoms": 0.6, "largest_shares": {"Ge9": 0.28, "Si8": 0.08, "Ge22": 0.05, "Si6": 0.04}}], "included_correction_for_periodic_images_eV": 0.04, "near_atoms_angstrom": {"O208": [0.9, 0.55, -0.77], "Si10": [1.7, -0.5, 0.26], "O144": [0.72, -1.59, 1.01], "Ge9": [-1.02, 1.5, 1.21], "Si121": [0.45, 0.73, -2.35], "O110": [2.66, -1.28, -0.79], "O175": [-1.02, 1.44, -2.54], "O145": [0.52, -0.74, -2.97], "Si19": [0.33, -2.54, 2.34], "Ge22": [-2.44, 0.14, 2.61], "Si8": [-2.42, -2.71, 0.16], "Ge18": [3.05, 0.28, 2.19], "Si17": [0.47, 2.94, 2.43], "Si6": [-2.49, 2.97, 0.13], "O164": [1.35, 1.68, -3.3], "O207": [-2.68, -2.76, -1.43], "Si14": [-3.85, -1.25, 1.22], "Ge25": [-1.01, -1.32, 3.9], "Ge11": [-0.88, -4.2, 1.14], "Si28": [1.84, -3.88, 3.7]}}, "change of HSE06's formation energy in a cell of twice the area, eV": -0.07, "higher_forms_without_the_electronic_search": {"HSE06": [{"eV_higher": 0.12, "net_spin_moment_mu_B": 1, "new_bonds_angstrom": {"Si10–O144": 1.66, "Si10–O208": 1.66}, "broken_bonds_angstrom": {"Si10–Si19": 3.71}}], "r²SCAN": [{"eV_higher": 0.1, "net_spin_moment_mu_B": 1, "new_bonds_angstrom": {"Si10–O144": 1.66, "Si10–O208": 1.66}, "broken_bonds_angstrom": {"Si10–Si19": 4.05}}, {"eV_higher": 0.74, "net_spin_moment_mu_B": 1, "new_bonds_angstrom": {"Si10–O144": 1.58, "Si10–O145": 1.81, "Si10–O208": 1.64}, "broken_bonds_angstrom": {"Si10–Ge18": 4.12, "Si10–Si19": 4.09}}]}}, {"charge": "0", "formation_energy_eV": {"HSE06": 2.7, "HISS": 3.16, "r²SCAN": 2.63}, "in_HSE06": {"net_spin_moment_mu_B": 0, "atoms": [{"atom": "O208", "bonds_angstrom": {"Si121": 1.617, "Ge9": 1.877}, "bond_angles_degrees": [143.8], "iao_charge": -0.87, "iao_charge_in_the_clean_stack": -0.91}, {"atom": "O144", "bonds_angstrom": {"Si10": 1.687, "Si8": 1.697}, "bond_angles_degrees": [137.7], "iao_charge": -0.87, "iao_charge_in_the_clean_stack": -0.9}, {"atom": "Ge9", "bonds_angstrom": {"O208": 1.877, "Si6": 2.368, "Si17": 2.459, "Ge22": 2.596}, "bond_angles_degrees": [98.4, 100.4, 102.0, 108.6, 108.9, 136.4], "iao_charge": 0.38, "iao_charge_in_the_clean_stack": -0.24}, {"atom": "Si10", "bonds_angstrom": {"O110": 1.654, "O144": 1.687, "Si19": 2.383, "Ge18": 2.586}, "bond_angles_degrees": [90.9, 96.8, 98.1, 107.4, 134.4, 135.5], "iao_charge": 1.06, "iao_charge_in_the_clean_stack": 0.51}], "distances_across_the_defect_angstrom": {"O144–Si10": 1.69, "O208–Ge9": 1.88, "O208–O144": 2.77, "O144–Ge9": 2.98, "O208–Si10": 3.38, "Ge9–Si10": 3.73}, "new_bonds_angstrom": {"Ge9–O208": 1.88, "Si10–O144": 1.69}, "largest_move_of_a_host_atom_angstrom": {"within 5 Å": 1.16, "beyond": 0.86}, "included_correction_for_periodic_images_eV": 0.0, "near_atoms_angstrom": {"O144": [-0.2, -1.33, 0.22], "O208": [0.18, 1.22, -0.79], "Ge9": [-0.82, 1.54, 0.76], "Si10": [1.37, -1.49, 0.83], "Si121": [0.08, 0.99, -2.39], "Si8": [-1.63, -2.25, 0.18], "O145": [0.33, -0.56, -2.76], "O110": [2.39, -1.67, -0.46], "Ge22": [-2.23, 0.11, 2.41], "O207": [-2.2, -2.38, -1.35], "O175": [-1.35, 1.59, -2.93], "Si17": [0.56, 2.81, 2.35], "Ge18": [2.94, -0.01, 2.26], "Si6": [-2.55, 2.94, -0.04], "Si19": [0.59, -2.93, 2.57], "O164": [1.12, 1.81, -3.34], "Si14": [-3.62, -1.36, 1.14]}}, "change of HSE06's formation energy in a cell of twice the area, eV": -0.04, "higher_forms_without_the_electronic_search": {"HSE06": [{"eV_higher": 0.06, "net_spin_moment_mu_B": 0, "new_bonds_angstrom": {"Ge9–Si10": 2.57, "Si10–O144": 1.63, "Si10–O208": 1.62}, "broken_bonds_angstrom": {"Si10–Ge18": 3.68, "Si10–Si19": 3.68}}], "r²SCAN": [{"eV_higher": 0.08, "net_spin_moment_mu_B": 2, "new_bonds_angstrom": {"Si10–O144": 1.66, "Si10–O208": 1.66}, "broken_bonds_angstrom": {"Si10–Si19": 3.72}}, {"eV_higher": 0.27, "net_spin_moment_mu_B": 0, "new_bonds_angstrom": {"Si10–O144": 1.67, "Si10–O208": 1.68}, "broken_bonds_angstrom": {"Si10–Si19": 3.37}}, {"eV_higher": 0.34, "net_spin_moment_mu_B": 0, "new_bonds_angstrom": {"Si10–O144": 1.64, "Si10–O208": 1.69, "Si19–O144": 1.68}, "broken_bonds_angstrom": {"Si8–O144": 3.25, "Si10–Si19": 3.25}}, {"eV_higher": 0.67, "net_spin_moment_mu_B": 0, "new_bonds_angstrom": {"Ge9–O208": 1.85, "Si10–Si121": 2.34, "Si10–O144": 1.64, "Si10–O208": 1.62}, "broken_bonds_angstrom": {"Si10–Ge18": 4.02, "Si10–Si19": 4.03, "Si121–O208": 3.32}}, {"eV_higher": 1.15, "net_spin_moment_mu_B": 0, "new_bonds_angstrom": {"Ge9–Si10": 2.45, "Ge9–O144": 1.9, "Ge9–O208": 1.81}, "broken_bonds_angstrom": {"Si6–Ge9": 3.46, "Ge9–Si17": 2.83, "Ge9–Ge22": 2.86}}]}}, {"charge": "−1", "formation_energy_eV": {"HSE06": 3.02, "HISS": 3.62, "r²SCAN": 2.65}, "in_HSE06": {"net_spin_moment_mu_B": 1, "atoms": [{"atom": "O208", "bonds_angstrom": {"Si121": 1.595, "Si10": 1.635}, "bond_angles_degrees": [140.5], "iao_charge": -0.93, "iao_charge_in_the_clean_stack": -0.91}, {"atom": "O144", "bonds_angstrom": {"Si10": 1.633, "Si8": 1.652}, "bond_angles_degrees": [159.9], "iao_charge": -0.9, "iao_charge_in_the_clean_stack": -0.9}, {"atom": "Ge9", "bonds_angstrom": {"Si17": 2.415, "Ge22": 2.477, "Si6": 2.496, "Si10": 2.58}, "bond_angles_degrees": [94.8, 102.0, 109.9, 110.6, 116.2, 121.0], "iao_charge": -0.14, "iao_charge_in_the_clean_stack": -0.24}, {"atom": "Si10", "bonds_angstrom": {"O144": 1.633, "O208": 1.635, "O110": 1.69, "Ge9": 2.58}, "bond_angles_degrees": [89.9, 91.3, 101.2, 107.7, 110.6, 150.5], "iao_charge": 1.4, "iao_charge_in_the_clean_stack": 0.51}, {"atom": "Si19", "bonds_angstrom": {"Si28": 2.347, "Ge25": 2.392, "Ge11": 2.428}, "bond_angles_degrees": [101.7, 103.9, 110.4], "iao_charge": -0.05, "iao_charge_in_the_clean_stack": -0.01}, {"atom": "Ge18", "bonds_angstrom": {"Si26": 2.41, "Ge29": 2.498, "Ge13": 2.543}, "bond_angles_degrees": [96.4, 99.3, 106.2], "iao_charge": -0.16, "iao_charge_in_the_clean_stack": -0.1}], "distances_across_the_defect_angstrom": {"O144–Si10": 1.63, "O208–Si10": 1.64, "Ge9–Si10": 2.58, "O208–O144": 2.64, "O208–Ge9": 3.05, "O144–Ge9": 3.09}, "new_bonds_angstrom": {"Ge9–Si10": 2.58, "Si10–O144": 1.63, "Si10–O208": 1.64}, "broken_bonds_angstrom": {"Si10–Ge18": 3.49, "Si10–Si19": 3.6}, "largest_move_of_a_host_atom_angstrom": {"within 5 Å": 1.86, "beyond": 0.64}, "hirshfeld_spins": {"Si19": 0.28, "Ge18": 0.16, "Ge13": 0.07, "Ge11": 0.05}, "hyperfine_couplings_MHz": [{"atom": "Si19", "isotope": "Si-29", "isotropic": -434.6, "principal_values": [-496.2, -405.2, -402.4]}, {"atom": "Ge18", "isotope": "Ge-73", "isotropic": -206.8, "principal_values": [-218.5, -202.3, -199.6]}, {"atom": "Si21", "isotope": "Si-29", "isotropic": -52.9, "principal_values": [-60.4, -50.4, -47.9]}, {"atom": "Ge13", "isotope": "Ge-73", "isotropic": -44.8, "principal_values": [-50.4, -42.5, -41.3]}], "localised_orbitals": [{"eV": 0.15, "spin": "up", "filling": 1.0, "share_on_the_near_atoms": 0.39, "largest_shares": {"Si19": 0.18, "Ge18": 0.17, "Ge13": 0.07, "Ge11": 0.04}}, {"eV": 0.88, "spin": "down", "filling": 0.0, "share_on_the_near_atoms": 0.39, "largest_shares": {"Si19": 0.22, "Ge18": 0.13, "Ge13": 0.06, "Ge11": 0.05}}], "included_correction_for_periodic_images_eV": 0.03, "near_atoms_angstrom": {"Si10": [0.64, -0.37, -0.25], "O144": [-0.64, -1.38, -0.38], "O208": [0.59, 0.66, -1.52], "Ge9": [-0.73, 1.29, 1.17], "O110": [2.08, -1.2, -0.57], "Si8": [-1.93, -2.31, 0.07], "Si121": [0.11, 0.72, -3.04], "Ge22": [-2.37, 0.09, 2.58], "Si6": [-2.42, 2.79, 0.11], "Si19": [0.65, -2.54, 2.62], "Ge18": [2.84, -0.15, 2.45], "O175": [-1.35, 1.43, -3.2], "O145": [0.24, -0.75, -3.68], "Si17": [0.54, 2.84, 2.52], "O207": [-2.62, -2.8, -1.34], "Si14": [-3.78, -1.29, 1.15], "Ge11": [-0.77, -3.99, 1.29], "Ge25": [-0.96, -1.38, 3.96], "O164": [1.05, 1.75, -3.83], "Si26": [1.85, 1.46, 3.94], "Ge13": [4.48, 1.37, 1.24], "Si28": [1.89, -4.02, 3.95], "Ge29": [4.54, -1.39, 3.79]}}, "change of HSE06's formation energy in a cell of twice the area, eV": -0.16, "higher_forms_without_the_electronic_search": {"r²SCAN": [{"eV_higher": 0.24, "net_spin_moment_mu_B": 1, "new_bonds_angstrom": {"Si10–O144": 1.66, "Si10–O208": 1.68}, "broken_bonds_angstrom": {"Si10–Si19": 3.38}}, {"eV_higher": 0.63, "net_spin_moment_mu_B": 1, "new_bonds_angstrom": {"Si10–O144": 1.64, "Si10–O208": 1.68, "Si19–O144": 1.67}, "broken_bonds_angstrom": {"Si8–O144": 3.27, "Si10–Si19": 3.24}}, {"eV_higher": 0.73, "net_spin_moment_mu_B": 1, "new_bonds_angstrom": {"Ge9–O208": 1.85, "Si10–Si121": 2.34, "Si10–O144": 1.64, "Si10–O208": 1.62}, "broken_bonds_angstrom": {"Si10–Ge18": 3.93, "Si10–Si19": 3.99, "Si121–O208": 3.28}}, {"eV_higher": 1.1, "net_spin_moment_mu_B": 1, "new_bonds_angstrom": {"Si8–Si10": 2.53, "Ge9–O144": 1.84, "Si10–O144": 1.62, "Si10–O208": 1.64}, "broken_bonds_angstrom": {"Si8–O144": 3.36, "Si10–Ge18": 3.88, "Si10–Si19": 3.52}}, {"eV_higher": 1.24, "net_spin_moment_mu_B": 1, "new_bonds_angstrom": {"Ge9–Si10": 2.49, "Ge9–O144": 1.93, "Ge9–O208": 1.85}, "broken_bonds_angstrom": {"Si6–Ge9": 3.29, "Ge9–Si17": 2.79}}]}}, {"charge": "−2", "formation_energy_eV": {"HSE06": 3.74, "HISS": 4.69, "r²SCAN": 3.12}, "in_HSE06": {"net_spin_moment_mu_B": 0, "atoms": [{"atom": "O208", "bonds_angstrom": {"Si121": 1.591, "Si10": 1.665}, "bond_angles_degrees": [137.3], "iao_charge": -0.93, "iao_charge_in_the_clean_stack": -0.91}, {"atom": "O144", "bonds_angstrom": {"Si10": 1.651, "Si8": 1.653}, "bond_angles_degrees": [154.9], "iao_charge": -0.9, "iao_charge_in_the_clean_stack": -0.9}, {"atom": "Ge9", "bonds_angstrom": {"Si17": 2.418, "Ge22": 2.469, "Si6": 2.489, "Si10": 2.61}, "bond_angles_degrees": [95.3, 101.3, 110.1, 110.7, 114.3, 123.3], "iao_charge": -0.13, "iao_charge_in_the_clean_stack": -0.24}, {"atom": "Si10", "bonds_angstrom": {"O144": 1.651, "O208": 1.665, "O110": 1.702, "Ge9": 2.61}, "bond_angles_degrees": [86.2, 89.7, 97.7, 104.2, 109.3, 158.8], "iao_charge": 1.35, "iao_charge_in_the_clean_stack": 0.51}, {"atom": "Ge18", "bonds_angstrom": {"Si26": 2.421, "Ge13": 2.498, "Ge29": 2.542}, "bond_angles_degrees": [94.6, 100.1, 101.8], "iao_charge": -0.2, "iao_charge_in_the_clean_stack": -0.1}, {"atom": "Si19", "bonds_angstrom": {"Si28": 2.363, "Ge11": 2.396, "Ge25": 2.408}, "bond_angles_degrees": [99.6, 101.1, 104.9], "iao_charge": -0.18, "iao_charge_in_the_clean_stack": -0.01}], "distances_across_the_defect_angstrom": {"O144–Si10": 1.65, "O208–Si10": 1.67, "Ge9–Si10": 2.61, "O208–O144": 2.62, "O208–Ge9": 3.0, "O144–Ge9": 3.08}, "new_bonds_angstrom": {"Ge9–Si10": 2.61, "Si10–O144": 1.65, "Si10–O208": 1.67}, "broken_bonds_angstrom": {"Si10–Ge18": 3.22, "Si10–Si19": 3.32}, "largest_move_of_a_host_atom_angstrom": {"within 5 Å": 1.7, "beyond": 0.56}, "localised_orbitals": [{"eV": 0.58, "spin": "both", "filling": 1.0, "share_on_the_near_atoms": 0.41, "largest_shares": {"Si19": 0.2, "Ge18": 0.15, "Ge13": 0.07, "Ge11": 0.05}}], "included_correction_for_periodic_images_eV": 0.11, "near_atoms_angstrom": {"Si10": [0.71, -0.44, -0.13], "O144": [-0.63, -1.36, -0.39], "O208": [0.69, 0.67, -1.37], "Ge9": [-0.75, 1.28, 1.19], "O110": [2.1, -1.3, -0.62], "Si121": [0.19, 0.73, -2.88], "Si8": [-1.92, -2.3, 0.06], "Ge22": [-2.39, 0.09, 2.6], "Si19": [0.65, -2.49, 2.48], "O175": [-1.28, 1.43, -3.05], "Ge18": [2.81, -0.05, 2.28], "O145": [0.29, -0.73, -3.54], "Si6": [-2.41, 2.77, 0.11], "Si17": [0.52, 2.86, 2.51], "O207": [-2.61, -2.77, -1.36], "Si14": [-3.78, -1.28, 1.15], "O164": [1.11, 1.75, -3.72], "Ge25": [-0.96, -1.42, 3.92], "Ge11": [-0.79, -4.0, 1.31], "Si26": [1.86, 1.47, 3.9], "Ge13": [4.53, 1.43, 1.25], "Si28": [1.82, -3.99, 3.88], "Ge29": [4.48, -1.34, 3.71]}}, "change of HSE06's formation energy in a cell of twice the area, eV": 0.04, "higher_forms_without_the_electronic_search": {"r²SCAN": [{"eV_higher": 0.29, "net_spin_moment_mu_B": 0, "new_bonds_angstrom": {"Si6–Si10": 2.46, "Ge9–Ge18": 2.46, "Ge9–Si19": 2.5, "Ge9–O110": 1.89, "Si10–Ge22": 2.63, "Si10–O144": 1.74, "Si10–O208": 1.73}, "broken_bonds_angstrom": {"Si6–Ge9": 5.23, "Ge9–Si17": 3.75, "Ge9–Ge22": 4.07, "Si10–Ge18": 4.53, "Si10–Si19": 4.26, "Si10–O110": 3.95}}, {"eV_higher": 0.79, "net_spin_moment_mu_B": 0, "new_bonds_angstrom": {"Ge9–Si10": 2.68, "Ge9–O208": 2.03, "Si10–O144": 1.72}, "broken_bonds_angstrom": {"Si10–Ge18": 2.79}}, {"eV_higher": 1.12, "net_spin_moment_mu_B": 0, "new_bonds_angstrom": {"Si10–O144": 1.63, "Si10–O208": 1.69, "Si19–O144": 1.66}, "broken_bonds_angstrom": {"Si8–O144": 3.23, "Si10–Si19": 3.25}}, {"eV_higher": 1.15, "net_spin_moment_mu_B": 0, "new_bonds_angstrom": {"Ge9–O144": 1.98, "Ge9–O208": 1.92}, "broken_bonds_angstrom": {"Ge9–Si17": 2.75}}, {"eV_higher": 1.35, "net_spin_moment_mu_B": 0, "new_bonds_angstrom": {"Si8–Si10": 2.53, "Si10–O144": 1.65, "Si10–O208": 1.68, "Si19–O144": 1.67}, "broken_bonds_angstrom": {"Si8–O144": 3.01, "Si10–Ge18": 3.86, "Si10–Si19": 3.13}}]}}], "charges_tried_and_not_held": {"r²SCAN": {"−3": "an electron lay in the stack's own empty states, wholly or in part", "−4": "an electron lay in the stack's own empty states, wholly or in part"}}, "agreement_of_the_functionals": {"formation_energies_of_one_sign": "5 of 5"}, "run_times": ["r²SCAN relaxation in our DFT code (212 atoms): 49 s on 16 vCPUs (AMD EPYC).", "search of the defect's forms with the learned potential PET-MAD, 2 runs (211 atoms): 357 to 397 s each on 16 vCPUs (AMD EPYC).", "r²SCAN single point with a search for lower states in our DFT code (212 atoms): 142 s on 16 vCPUs (AMD EPYC).", "r²SCAN rough single points on the proposed forms in our DFT code, 5 runs (211 atoms): 67 to 212 s each on 16 vCPUs (AMD EPYC, AMD EPYC 9755, Intel Xeon).", "r²SCAN relaxation in our DFT code, 49 runs (211 to 212 atoms): 11 to 30 s each on one H100.", "relaxations with a learned potential, and not DFT, 10 runs (211 atoms): 3 to 10 s each on one shared H100.", "r²SCAN single point with a search for lower states in our DFT code, 5 runs (211 atoms): 12 to 17 s each on one H100.", "HSE06 relaxation in our DFT code (212 atoms): 384 s on 16 vCPUs (AMD EPYC).", "HSE06 single point with a search for lower states in our DFT code, 11 runs (211 to 212 atoms): 33 to 50 s each on one H100.", "HSE06 relaxation in our DFT code, 13 runs (211 to 423 atoms): 14 to 93 s each on one H100.", "HISS single point with a search for lower states in our DFT code, 5 runs (211 atoms): 48 to 54 s each on one H100.", "HISS single point with a search for lower states in our DFT code (212 atoms): 56 s on one H200.", "TASK single point with a search for lower states in our DFT code, 5 runs (211 atoms): 12 to 17 s each on one H100.", "TASK single point with a search for lower states in our DFT code (212 atoms): 108 s on 16 vCPUs (AMD EPYC).", "HSE06 relaxation in our DFT code (424 atoms): 531 s on 60 vCPUs (AMD EPYC)."]}